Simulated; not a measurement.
{"formula": "Sr3GaN3", "space_group": "P6_3/m", "property": "pair of antisites", "of": {"defect": "Ga and Sr on each other's sites", "ends_as": "another defect, in which an exchanged atom lies far from the site that it was given", "charge": 0}, "method": {"name": "r²SCAN supercell, relaxed in a fixed cell", "program": "dft", "known_error": "It wasn't checked against measurement; in our tests larger cells changed it by up to 0.52 eV, and may change it by more where the two atoms aren't neighbours or leave their sites."}, "notes": ["Two nearby atoms of unlike elements, from among Ga and Sr, were exchanged in a supercell of 84 atoms that repeats every 10.8 Å, and all atoms were relaxed in the fixed cell.", "Only the neutral defect was calculated, though in a crystal with a gap a charged one may cost less."], "caution": "Some of these results are doubtful; see the notes after them.", "values": {"energy_to_exchange_two_nearby_atoms_eV": 4.06}, "structure": {"cell": {"a": 7.57, "c": 5.408}, "sites": [["Sr", "6h", 0.358, 0.0719, 0.25], ["Ga", "2c", "1/3", "2/3", 0.25], ["N", "6h", 0.0956, 0.693, 0.25]], "relaxed_in": "r²SCAN", "starting_structure": "a measured one from the Crystallography Open Database"}, "ground_state": {"method": "r²SCAN", "program": "dft", "energy_above_hull_meV_per_atom": 0, "magnetic_order": "none"}, "notes_on_the_results": {"notes": ["The pair is Ga–Sr (2.98 Å), whose exchange takes 4.06 eV.", "The exchanged Ga ends 1.1 Å from the site that it was given, so the energy is that of what the swap turns into, and not of a plain pair of antisites. The distances that shorten by 0.4 Å or more, to under 3.6 Å, are 1 Ga–Sr from 3.67 to 2.98 Å, 1 Ga–N from 2.55 to 1.83 Å, 2 Ga–N from 2.72 to 1.96 Å, 1 Ga–Sr from 4.30 to 3.40 Å, 1 N–Sr from 4.05 to 3.26 Å, 1 N–N from 3.86 to 3.16 Å and 2 more, which may include new bonds. In all, 1 Ga, 1 Sr and 2 N move by 0.7 to 1.3 Å.", "The crystal's gap in r²SCAN is 0.89 eV, and the swap leaves 4.0 electrons in it, about 0.4 eV above the valence band. Further filled levels lie up to about 0.2 eV above the valence band.", "A learned potential (PET-OMat) gave DFT its first guess. It also pushed the atoms around this pair to look for other minima, and the lowest that it reached in that way led DFT to the form that counts. Also relaxed: the same pair from its first guess, 0.52 eV higher.", "The remaining notes are on the crystal's structure and ground state.", "At its size, the gap in r²SCAN is typically 20 to 40% too narrow, by our tests, and can be under half the real one."]}, "run_times": {"this_property": ["The learned potential PET-OMat, relaxations of a supercell with an antisite pair (84 atoms, 1 defect position): 83 s on 16 vCPUs (AMD EPYC).", "r²SCAN relaxation in a fixed cell, 3 runs (84 atoms, 12 k-points): from 82 s (5 steps) to 2.1 min (7 steps) on 16 vCPUs (AMD EPYC), summing to 5.2 min.", "r²SCAN single point, 5 runs (84 atoms): from 1.8 min to 2.1 min (both of those: 12 k-points, spin-polarised) on 16 vCPUs (AMD EPYC), summing to 9.6 min.", "r²SCAN single point, 2 runs (14 atoms): 10 s (72 k-points) and 14 s (216 k-points) on 4 vCPUs (AMD EPYC).", "Together these used 4.3 vCPU-hours.", "Its runs, timed or not, include those on the perfect crystal."]}}